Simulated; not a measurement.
{"formula": "Rb2KNaO2", "space_group": "Ibam", "property": "refractive index and optical absorption", "method": {"name": "r²SCAN by independent particles, moved to HSE06's gap, without excitons, local fields, phonons or spin–orbit coupling", "program": "dft", "known_error": "In our tests on 54 crystals with direct gaps over 1.2 eV, it missed the refractive index measured below the gap by 3% on average, while Abbe numbers were about a quarter too high, and absorption near the edge was often only half the measured."}, "notes": ["The onsets share the error of HSE06's gap. In our tests on 150 semiconductors to which it gave 1 to 4 eV, HSE06 missed the measured gap by 0.3 eV on average, and was up to about 1 eV too narrow in ionic ones.", "The remaining notes are on the crystal's structure and ground state.", "The gap in r²SCAN is typically 20 to 30% too narrow, by our tests."], "structure": {"cell": {"a": 6.292, "b": 12.94, "c": 5.967}, "sites": [["Rb", "8j", 0.2008, 0.3145, 0], ["K", "4a", 0, 0, 0.25], ["Na", "4b", 0.5, 0, 0.25], ["O", "8j", 0.2156, 0.6032, 0]], "relaxed_in": "r²SCAN", "starting_structure": "a calculated one from the Alexandria database"}, "values": {"refractive_index_at_long_wavelengths": 1.74, "electronic_permittivity": 3.03, "refractive_index_at_589_nm": 1.79, "refractive_index_at_589_nm_by_polarisation": {"along a": 1.81, "along b": 1.79, "along c": 1.77}, "birefringence_at_long_wavelengths": 0.031, "birefringence_at_589_nm": 0.039, "abbe_number": 19, "onset_of_direct_absorption_at_1_per_μm_eV": 3.51, "onset_above_band_gap_eV": 0.3, "onset_of_direct_absorption_at_10_per_μm_eV": 4.27, "direct_absorption_at_589_nm_per_μm": 0, "efficiency_of_an_ideal_solar_cell_0.5_μm_thick_by_direct_absorption_percent": 1.2}, "ground_state": {"method": "r²SCAN", "program": "dft", "energy_above_hull_meV_per_atom": 17, "magnetic_order": "none"}, "notes_on_the_results": {"notes": ["Every transition is moved up by 0.80 eV, which makes the least direct gap 3.21 eV, as in HSE06. That is also its band gap.", "The transition across r²SCAN's least direct gap, at Γ, is forbidden or nearly so: its Kane energy 2|p|²/m is under 0.01 eV. The first transition at that point whose mean Kane energy is 1 eV or more lies 0.30 eV higher.", "Direct absorption that is under 1 per μm, but can still matter in a thick piece, begins at the least direct gap of 3.21 eV.", "The polarisations' onsets lie close together: their spread, from where one reaches 1 per μm to where all do, is 0.03 eV.", "Up to 10 eV, the mean ε₂, smoothed by 0.1 eV, has a peak of 3.5 at 6.8 eV."]}, "run_times": {"this_property": ["HSE06 single point with band energies (12 atoms, 48 k-points, bands at 3 k-points): 19 s on 16 vCPUs (Intel Xeon).", "r²SCAN single point with independent-particle optics (12 atoms, 75 k-points, 95 bands, k·p interpolation between the k-points): 43 s on 4 vCPUs (Intel Xeon).", "r²SCAN single point with independent-particle optics (12 atoms, 75 k-points, 1 k-point for the optics, 20 empty bands): 13 s on 4 vCPUs (Intel Xeon).", "Together these used 8.8 vCPU-minutes."]}}